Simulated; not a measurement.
{"formula": "Rb4BeH6", "space_group": "Cm", "property": "electric field gradients and quadrupole couplings", "method": {"name": "r²SCAN", "program": "dft", "known_error": "In our tests on 74 crystals, 83 quadrupole couplings of various elements lay typically 10% from the measured ones, and within 25% four times in five, though small ones can be far off."}, "notes": ["The gradients are for atoms at rest. Vzz is the tensor's principal value of largest size. A coupling is the size of eQVzz/h, for the isotope's tabulated quadrupole moment Q (Stone, IAEA, INDC(NDS)-0833, 2021). A site's number counts its element's sites in the structure's order.", "Our tests had no ²H.", "The remaining notes are on the crystal's structure and ground state.", "The gap in r²SCAN is typically 20 to 30% too narrow, by our tests."], "caution": "Some of these results are doubtful; see the notes after them.", "structure": {"cell": {"a": 11.538, "b": 5.712, "c": 8.224, "beta": 118.99}, "sites": [["Rb", "2a", 0, 0, 0], ["Rb", "2a", 0.2129, 0, 0.7249], ["Rb", "2a", 0.4358, 0, 0.4993], ["Rb", "2a", 0.7425, 0, 0.1546], ["Be", "2a", 0.7426, 0, 0.5306], ["H", "2a", 0.2698, 0, 0.1002], ["H", "2a", 0.4916, 0, 0.8755], ["H", "2a", 0.7355, 0, 0.7041], ["H", "2a", 0.882, 0, 0.5674], ["H", "4b", 0.1759, 0.2919, 0.4214]], "relaxed_in": "r²SCAN", "starting_structure": "a calculated one from the Alexandria database"}, "values": {"sites": {"Rb1": {"Vzz_1e21_V_per_m2": 5.66, "asymmetry": 0.49, "Vzz_axis": "at 52° to the line to its nearest atom, an H", "isotope": "87Rb", "quadrupole_coupling_size_MHz": 18.3, "highest_NQR_line_MHz": 9.5}, "Rb2": {"Vzz_1e21_V_per_m2": 4.44, "asymmetry": 0.59, "Vzz_axis": "towards a neighbouring H", "isotope": "87Rb", "quadrupole_coupling_size_MHz": 14.3, "highest_NQR_line_MHz": 7.56}, "Rb3": {"Vzz_1e21_V_per_m2": -4.84, "asymmetry": 0.7, "Vzz_axis": "towards a neighbouring H", "isotope": "87Rb", "quadrupole_coupling_size_MHz": 15.6, "highest_NQR_line_MHz": 8.42}, "Rb4": {"Vzz_1e21_V_per_m2": 4.9, "asymmetry": 0.01, "Vzz_axis": "along a", "isotope": "87Rb", "quadrupole_coupling_size_MHz": 15.8, "highest_NQR_line_MHz": 7.92}, "Be": {"Vzz_1e21_V_per_m2": -0.082, "asymmetry": 0.59, "isotope": "9Be", "quadrupole_coupling_size_MHz": 0.105, "highest_NQR_line_MHz": 0.055}, "H1": {"Vzz_1e21_V_per_m2": -0.04, "asymmetry": 0.87, "isotope": "2H", "quadrupole_coupling_size_MHz": 0.0028, "highest_NQR_line_MHz": 0.0027}, "H2": {"Vzz_1e21_V_per_m2": 0.094, "asymmetry": 0.1, "isotope": "2H", "quadrupole_coupling_size_MHz": 0.0065, "highest_NQR_line_MHz": 0.005}, "H3": {"Vzz_1e21_V_per_m2": 0.72, "asymmetry": 0.01, "isotope": "2H", "quadrupole_coupling_size_MHz": 0.05, "highest_NQR_line_MHz": 0.037}, "H4": {"Vzz_1e21_V_per_m2": 0.71, "asymmetry": 0.04, "isotope": "2H", "quadrupole_coupling_size_MHz": 0.049, "highest_NQR_line_MHz": 0.037}, "H5": {"Vzz_1e21_V_per_m2": 0.74, "asymmetry": 0.14, "isotope": "2H", "quadrupole_coupling_size_MHz": 0.051, "highest_NQR_line_MHz": 0.04}}}, "ground_state": {"method": "r²SCAN", "program": "dft", "energy_above_hull_meV_per_atom": 60, "magnetic_order": "none"}, "notes_on_the_results": {"notes": ["Where the asymmetry is near 1, Vzz's sign and axis say little.", "The remaining notes are on the crystal's structure and ground state.", "The crystal's relaxation began in space group Cc with 22 atoms in the primitive cell, and ended within 0.03 Å of the higher symmetry of space group Cm."]}, "run_times": {"this_property": ["r²SCAN single point with electric field gradients (11 atoms, 192 k-points): 24 s on 4 vCPUs (Intel Xeon)."]}}